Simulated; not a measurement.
{"formula": "Si2O3(OH)2", "space_group": "C2", "property": "orbital make-up of the electronic states", "method": {"name": "r²SCAN+rVV10, with Löwdin's projections of the states", "program": "our DFT code", "known_error": "In our tests on 61 crystals, our DFT code and VASP agreed within 0.05 eV on a centre and 1 point on a share nine times in ten, but another choice of orbitals often changes a share by 10 to 60% of itself, and typically moves a centre by 0.1 eV, or by 0.3 for an early metal's d and 0.7 for a metal's p."}, "notes": ["Our DFT code projects the states on free atoms' orbitals, made orthogonal by Löwdin's method, and our own script averages over energy, so counts and shares are approximate.", "A shell's centre is the mean energy of the middle 80% of its filled states, over all its element's atoms, and its marks are the means around their 10% and 90% points. Its count includes its share of the bonds, so a formally empty shell has one too.", "What a shell has below the lowest energy that is counted, as in the 2s bands of N, O and F, is left out, so its count can be short.", "Energies are from the valence-band top, and states are counted down to −12 eV. A shell may have gaps between its marks, so its centre is a mean and needn't be a level. Weight in a distant band can pull a mark far out, and the centre too.", "The shares of the highest filled and the lowest empty state are means over any states that are degenerate with them. Those within 0.3 eV can differ, since a flatter band nearby can outweigh that state.", "The remaining notes are on the crystal's structure and ground state.", "The gap in r²SCAN+rVV10 is typically 20 to 30% too narrow, by our tests."], "caution": "Some of these results are doubtful; see the notes after them.", "structure": {"cell": {"a": 15.924, "b": 4.911, "c": 6.016, "beta": 111.9}, "sites": [["H", "4c", 0.1573, 0, 0.4476], ["H", "4c", 0.2264, 0.2832, 0.314], ["Si", "4c", 0.0939, 0.3174, 0.9904], ["Si", "4c", 0.0941, 0.7924, 0.6921], ["O", "2a", 0, 0.4297, 0], ["O", "2b", 0, 0.6754, 0.5], ["O", "4c", 0.0694, 0.0593, 0.8115], ["O", "4c", 0.1398, 0.5582, 0.8899], ["O", "4c", 0.1616, 0.2291, 0.2561], ["O", "4c", 0.1677, 0.8584, 0.5727]], "relaxed_in": "r²SCAN+rVV10", "starting_structure": "a calculated one from the Alexandria database"}, "values": {"filled_shells": {"H 1s": {"electrons_per_atom": 0.3, "centre_eV": -6.12, "lower_mark_eV": -7.5, "upper_mark_eV": -4.3}, "Si 3p": {"electrons_per_atom": 0.9, "centre_eV": -4.45, "lower_mark_eV": -6.6, "upper_mark_eV": -1.8}, "O 2p": {"electrons_per_atom": 5.2, "centre_eV": -2.65, "lower_mark_eV": -6.7, "upper_mark_eV": -0.4}}, "shares_within_0.3_eV_of_the_valence_band_top_percent": {"O 2p": 99, "the rest": 1}, "shares_within_0.3_eV_of_the_conduction_band_bottom_percent": {"H 1s": 21, "Si 3p": 4, "O 2p": 2, "the rest": 73}, "shares_of_the_highest_filled_state_percent": {"O 2p": 99, "the rest": 1}, "shares_of_the_lowest_empty_state_percent": {"H 1s": 23, "O 2p": 1, "the rest": 76}}, "ground_state": {"method": "r²SCAN+rVV10", "program": "our DFT code", "energy_above_hull_meV_per_atom": 33, "magnetic_order": "none"}, "notes_on_the_results": {"notes": ["The rest of the states lies in shells that aren't named, such as most elements' outer s, or in no orbital, as between the atoms. At the conduction-band bottom it is so large that the named shells are a poor description."]}, "run_times": {"this_property": ["Our DFT code, r²SCAN+rVV10 single point with density of states (18 atoms, 180 k-points, 1,440-point k-mesh for the density of states): 1.9 min on 16 vCPUs (Intel Xeon)."]}}